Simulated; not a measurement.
{"formula": "Sc3SbTe2", "space_group": "Immm", "property": "orbital make-up of the electronic states", "method": {"name": "r²SCAN+rVV10, with Löwdin's projections of the states", "program": "our DFT code", "known_error": "In our tests on 61 crystals, our DFT code and VASP agreed within 0.05 eV on a centre and 1 point on a share nine times in ten, but another choice of orbitals often changes a share by 10 to 60% of itself, and typically moves a centre by 0.1 eV, or by 0.3 for an early metal's d and 0.7 for a metal's p."}, "notes": ["Our DFT code projects the states on free atoms' orbitals, made orthogonal by Löwdin's method, and our own script averages over energy, so counts and shares are approximate.", "A shell's centre is the mean energy of the middle 80% of its filled states, over all its element's atoms, and its marks are the means around their 10% and 90% points. Its count includes its share of the bonds, so a formally empty shell has one too.", "Energies are from the Fermi level, and states are counted down to −17 eV. A shell may have gaps between its marks, so its centre is a mean and needn't be a level. Weight in a distant band can pull a mark far out, and the centre too.", "Densities of states are of both spins, and are converged to about 5%, except beside narrow peaks and in dips. Those at the Fermi level are averaged over about 0.1 eV, so beside a steep edge they take in its tail.", "The rest of the states lies in shells that aren't named, such as most elements' outer s, or in no orbital, as between the atoms. Most metals' empty p shells aren't projected on, so their neighbours' counts and shares take in part of that weight.", "The d shell of Sc is wide enough to take in part of the neighbours' states, so its weight in the filled states and at the Fermi level can be too high.", "These states are calculated without spin–orbit coupling, which would split Sb 5p and Te 5p."], "values": {"filled_shells": {"Sc 3d": {"electrons_per_atom": 1.9, "centre_eV": -2.84, "lower_mark_eV": -7.3, "upper_mark_eV": -0.2}, "Sb 5s": {"electrons_per_atom": 1.6, "centre_eV": -10.23, "lower_mark_eV": -10.5, "upper_mark_eV": -9.0}, "Sb 5p": {"electrons_per_atom": 4.1, "centre_eV": -3.26, "lower_mark_eV": -5.3, "upper_mark_eV": -2.3}, "Te 5s": {"electrons_per_atom": 1.7, "centre_eV": -12.83, "lower_mark_eV": -13.3, "upper_mark_eV": -12.0}, "Te 5p": {"electrons_per_atom": 4.7, "centre_eV": -4.51, "lower_mark_eV": -5.8, "upper_mark_eV": -3.0}}, "states_at_the_fermi_level_per_eV_per_atom": 0.62, "mean_states_per_eV_per_atom_in_ranges_from_the_fermi_level": {"−1.5 to 0 eV": 0.23, "−0.3 to 0 eV": 0.49, "0 to 0.3 eV": 0.71, "0 to 1.5 eV": 1.71}, "shares_at_the_fermi_level_percent": {"Sc 3d": 87, "Te 5p": 4, "Sb 5p": 2, "the rest": 7}, "states_at_the_fermi_level_per_eV_per_atom_of_its_element": {"Sc 3d": 1.09, "Sb 5s": 0.004, "Sb 5p": 0.069, "Te 5s": 0.006, "Te 5p": 0.068}}, "structure": {"cell": {"a": 4.147, "b": 5.846, "c": 12.47}, "sites": [["Sc", "2a", 0, 0, 0], ["Sc", "4i", 0, 0, 0.3416], ["Sb", "2d", 0.5, 0, 0.5], ["Te", "4j", 0.5, 0, 0.1692]], "relaxed_in": "r²SCAN+rVV10", "starting_structure": "a calculated one from the Alexandria database"}, "ground_state": {"method": "r²SCAN+rVV10", "program": "our DFT code", "energy_above_hull_meV_per_atom": 42, "magnetic_order": "none"}, "notes_on_the_results": {"notes": ["Within 1.5 eV of the Fermi level the density of states, per eV and atom and averaged over about 0.1 eV, is highest (3.05) at +1.35 eV. Within 1.5 eV of the Fermi level it is lowest (0.040) at −1.45 eV."]}, "run_times": {"this_property": ["Our DFT code, r²SCAN+rVV10 single point with density of states (6 atoms, 9×9×9 k-mesh, 17×17×17 k-mesh for the density of states): 26 s on 16 vCPUs (AMD EPYC)."]}}